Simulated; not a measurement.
{"formula": "LaMg2GeSi", "space_group": "I4mm", "property": "electric field gradients and quadrupole couplings", "method": {"name": "r²SCAN", "program": "dft", "known_error": "In our tests on 74 crystals, 83 quadrupole couplings of various elements lay typically 10% from the measured ones, and within 25% four times in five, though small ones can be far off."}, "notes": ["The gradients are for atoms at rest. Vzz is the tensor's principal value of largest size. A coupling is the size of eQVzz/h, for the isotope's tabulated quadrupole moment Q (Stone, IAEA, INDC(NDS)-0833, 2021)."], "caution": "Some of these results are doubtful; see the notes after them.", "values": {"sites": {"La": {"Vzz_1e21_V_per_m2": 5.45, "asymmetry": 0.0, "Vzz_axis": "along c", "isotope": "139La", "quadrupole_coupling_size_MHz": 27.1, "highest_NQR_line_MHz": 5.81}, "Mg": {"Vzz_1e21_V_per_m2": -0.31, "asymmetry": 0.88, "isotope": "25Mg", "quadrupole_coupling_size_MHz": 1.49, "highest_NQR_line_MHz": 0.402}, "Ge": {"Vzz_1e21_V_per_m2": 10.3, "asymmetry": 0.0, "isotope": "73Ge", "quadrupole_coupling_size_MHz": 48.7, "highest_NQR_line_MHz": 8.12}, "Si": {"Vzz_1e21_V_per_m2": 4.06, "asymmetry": 0.0}}}, "structure": {"cell": {"a": 4.356, "c": 11.588}, "sites": [["La", "2a", 0, 0, 0], ["Mg", "4b", 0, 0.5, 0.2478], ["Ge", "2a", 0, 0, 0.3922], ["Si", "2a", 0, 0, 0.6069]], "relaxed_in": "r²SCAN", "starting_structure": "a calculated one from the Open Quantum Materials Database"}, "ground_state": {"method": "r²SCAN", "program": "dft", "energy_above_hull_meV_per_atom": 30, "magnetic_order": "none"}, "notes_on_the_results": {"notes": ["At Mg, Ge and Si, a coarser mesh of k-points may change the gradient by up to a quarter, or by 0.04 × 10²¹ V/m² where it is small.", "Where the asymmetry is near 1, Vzz's sign and axis say little."]}, "run_times": {"this_property": ["r²SCAN single point with electric field gradients (5 atoms, 4,000 k-points): 12 s on 16 vCPUs (AMD EPYC).", "r²SCAN single point with electric field gradients (5 atoms, 1,728 k-points): 23 s on 4 vCPUs (AMD EPYC).", "Together these used 4.7 vCPU-minutes."]}}